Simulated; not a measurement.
{"formula": "CsZnUS3", "space_group": "Cmcm", "property": "electric field gradients and quadrupole couplings", "method": {"name": "r²SCAN+rVV10", "program": "dft", "known_error": "In our tests on 74 crystals, none a known magnet or with a U, 83 quadrupole couplings lay typically 10% from the measured ones, but small ones can be far off, and in four salts with nearly degenerate d orbitals Fe's Mössbauer splittings were mostly 1.6 to 3 times too large."}, "notes": ["The gradients are for atoms at rest. Vzz is the tensor's principal value of largest size. A coupling is the size of eQVzz/h, for the isotope's tabulated quadrupole moment Q (Stone, IAEA, INDC(NDS)-0833, 2021). A site's number counts its element's sites in the structure's order.", "Spin–orbit coupling is left out, which can move the gradients at and beside U. In our tests it moved some heavy elements' by next to nothing, and Bi's in Bi₂Se₃ by over half.", "The gradients are those of the magnetic state, whose order, uneven filling of the orbitals or slight distortion can give a site a gradient or an asymmetry that the structure's symmetry forbids. Where it makes a site's atoms differ, the largest is given. An NQR line leaves out the hyperfine field of that order, which would split it.", "The remaining notes are on the crystal's structure and ground state.", "A partly filled 5f shell has several states in r²SCAN, and a calculation can end in one that is up to 0.1 eV per atom above the lowest, with another gap and another ranking of the magnetic orders.", "The ground state's moments on uranium are the spins alone, without the orbital moments that spin–orbit coupling brings. The real moments on uranium, and their order, may be quite different, or they may vanish.", "r²SCAN puts the filled 5f levels of uranium too high and the empty ones too low, so the real gap may be much wider than r²SCAN's.", "r²SCAN+rVV10 can choose the wrong magnetic order, or give one to a crystal that really has none."], "caution": "The crystal's structure or ground state is in some doubt; see the notes after the results.", "values": {"sites": {"Cs": {"Vzz_1e21_V_per_m2": 4.95, "asymmetry": 0.67, "isotope": "133Cs", "quadrupole_coupling_size_MHz": 0.411, "highest_NQR_line_MHz": 0.084}, "Zn": {"Vzz_1e21_V_per_m2": -5.09, "asymmetry": 0.01, "Vzz_axis": "along c", "isotope": "67Zn", "quadrupole_coupling_size_MHz": 15.0, "highest_NQR_line_MHz": 4.51}, "U": {"Vzz_1e21_V_per_m2": null}, "S1": {"Vzz_1e21_V_per_m2": 6.91, "asymmetry": 0.63, "isotope": "33S", "quadrupole_coupling_size_MHz": 11.6, "highest_NQR_line_MHz": 6.17}, "S2": {"Vzz_1e21_V_per_m2": 8.28, "asymmetry": 0.07, "isotope": "33S", "quadrupole_coupling_size_MHz": 13.9, "highest_NQR_line_MHz": 6.96}}}, "structure": {"cell": {"a": 4.08, "b": 15.193, "c": 10.864}, "sites": [["Cs", "4c", 0, 0.262, 0.25], ["Zn", "4c", 0, 0.5416, 0.25], ["U", "4a", 0, 0, 0], ["S", "4c", 0, 0.9509, 0.25], ["S", "8f", 0, 0.3813, 0.5676]], "relaxed_in": "r²SCAN+rVV10", "starting_structure": "a calculated one from the Open Quantum Materials Database"}, "ground_state": {"method": "r²SCAN+rVV10", "program": "dft", "energy_above_hull_meV_per_atom": 24, "magnetic_order": "ferromagnetic", "kind_of_order_is_decided_in_this_method": false}, "notes_on_the_results": {"notes": ["In 10²¹ V/m², Vzz comes out as +19.1 (asymmetry 0.03) at U. That isn't given as a value, since the f shell may be partly filled, and this calculation can't be relied on for which of its orbitals are filled.", "The remaining notes are on the crystal's structure and ground state.", "The magnetic order is undecided, since the lowest states are too close to rank with confidence."]}, "run_times": {"this_property": ["r²SCAN+rVV10 single point with electric field gradients, 2 runs (12 atoms, spin-polarised): 5.9 min (648 k-points) and 8.8 min (288 k-points) on 16 vCPUs (Intel Xeon)."]}}